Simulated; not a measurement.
{"formula": "C6H18B3Cl6N3Si3", "space_group": "R3c", "property": "spin–orbit splittings at the band edges", "method": {"name": "r²SCAN with spin–orbit coupling", "program": "dft", "known_error": "In our tests on 11 semiconductors with no atom heavier than tellurium, r²SCAN's split-off energies were typically 5% under the measured ones (in Carrier and Wei, arXiv:cond-mat/0403409), while its gaps are usually too narrow, and its spin splittings have had only one test against measurement (Sakano et al., arXiv:1205.3005)."}, "notes": ["The bands, and so the gap, were made self-consistent with spin–orbit coupling, with no atom moved.", "Coordinates of k are in the reciprocal axes of the conventional cell.", "The remaining notes are on the crystal's structure and ground state.", "In a crystal of molecules, the gap in r²SCAN+rVV10 was typically 35 to 45% narrower than by G₀W₀ in our tests."], "structure": {"cell": {"a": 16.765, "c": 12.107}, "sites": [["N", "18b", 0.005, 0.0862, 0], ["H", "18b", 0.0085, 0.1481, -0.0023], ["H", "18b", 0.0494, 0.234, 0.5294], ["H", "18b", 0.0604, 0.5415, 0.9653], ["H", "18b", 0.0782, 0.2511, 0.179], ["H", "18b", 0.0792, 0.1591, 0.7488], ["H", "18b", 0.1659, 0.4272, 0.2011], ["Si", "18b", 0.1263, 0.4442, 0.0142], ["B", "18b", 0.0893, 0.0052, 0.4993], ["C", "18b", 0.0821, 0.2249, 0.2601], ["C", "18b", 0.1582, 0.4807, 0.1588], ["Cl", "18b", 0.0201, 0.3636, 0.6741], ["Cl", "18b", 0.1981, 0.4281, 0.4436]], "relaxed_in": "r²SCAN+rVV10", "starting_structure": "a measured one from the Crystallography Open Database"}, "values": {"r²SCAN_gap_without_the_coupling_eV": 5.89, "r²SCAN_gap_with_the_coupling_eV": 5.89, "valence_top_at": "zone-boundary point k = (0.5, 0.5, 0)", "conduction_bottom_at": "zone-boundary point k = (0.5, 0.5, 0)", "valence_spin_splitting_meV": 0, "valence_spin_splitting_coefficient_α_eV_Å": "under 0.05", "conduction_spin_splitting_meV": 0, "conduction_spin_splitting_coefficient_α_eV_Å": "under 0.05"}, "ground_state": {"method": "r²SCAN+rVV10", "program": "dft", "energy_above_hull_meV_per_atom": 49, "magnetic_order": "none"}, "notes_on_the_results": {"notes": ["Without the coupling, neither edge is a threefold level that lies clear of the other bands, so no split-off energy is given.", "Spins at the valence edge: the band's two branches lie within 1 meV of each other. Near the zone-boundary point k = (0.5, 0.5, 0) they have no splitting that is linear in k, or one with a coefficient under 0.05 eV Å.", "Spins at the conduction edge: the band's two branches lie within 1 meV of each other. Near the zone-boundary point k = (0.5, 0.5, 0) they have no splitting that is linear in k, or one with a coefficient under 0.05 eV Å.", "The remaining notes are on the crystal's structure and ground state.", "Its volume ends 8% smaller than in the measured structure from which it began. The calculation leaves out thermal and zero-point expansion."]}, "run_times": {"this_property": ["r²SCAN single point, 2 runs (78 atoms): 19 s (3×3×3 k-mesh) and 21 s (54 k-points) on 16 vCPUs (Intel Xeon).", "r²SCAN single point with band energies, 2 runs (78 atoms, 3×3×3 k-mesh): 13 s (bands at 14 k-points) and 39 s (bands at 9 k-points) on 16 vCPUs.", "r²SCAN+SOC single point with band energies (78 atoms, 3×3×3 k-mesh, with a search for the band edges over many further k-points): 1.7 min on 16 vCPUs (AMD EPYC).", "Together these used 51 vCPU-minutes."]}}